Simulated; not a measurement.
{"formula": "Mg5SeS4", "space_group": "I4/mmm", "property": "surface energy and band edges", "of": {"face": "(1 1 2)", "terminations": ["MgS, with MgS at 0.51 Å, MgS at 1.01 Å and MgS at 1.52 Å beneath it as cut", "MgSe, with MgS at 0.53 Å beneath it as cut"]}, "method": {"name": "r²SCAN on a slab, with HSE06 for the band edges that are marked so", "program": "dft", "known_error": "In our tests on ten faces, ionisation energies were on average 0.4 eV off in HSE06 and 0.8 in r²SCAN, and up to 1.1 and 1.7 too low (MgO), and seven faces' affinities 0.3 and 0.4 eV off on average, and up to 0.9 and 1.2; the surface energy is untested."}, "notes": ["The cut breaks 12.8 Mg–S (2.63 to 2.68 Å) and 4.3 Mg–Se (2.63 to 2.72 Å) bonds per nm², for the two new faces together.", "The slab's two sides differ, so its energy and stress are their means, and any pair of numbers is in the order of the terminations.", "The slab is bare and stoichiometric. A learned potential (PET-OMat) chose its cut and starting positions, from which r²SCAN relaxed it, with its middle held. A reconstruction may have been missed.", "The remaining notes are on the crystal's structure and ground state.", "The gap in r²SCAN is typically 20 to 30% too narrow, by our tests."], "structure": {"cell": {"a": 3.722, "c": 26.274}, "sites": [["Mg", "2a", 0, 0, 0], ["Mg", "4e", 0, 0, 0.2003], ["Mg", "4e", 0, 0, 0.3964], ["Se", "2b", 0, 0, 0.5], ["S", "4e", 0, 0, 0.1018], ["S", "4e", 0, 0, 0.2989]], "relaxed_in": "r²SCAN", "starting_structure": "a calculated one from the Alexandria database", "slab": {"atoms": 60, "thickness_A": 15.5, "surface_cell": {"a": 5.26, "b": 13.4, "gamma": 90.0}}}, "values": {"mean_surface_energy_J_per_m2": 0.54, "ionisation_energy_eV": [5.57, 5.58], "electron_affinity_eV": [2.35, 2.37], "ionisation_energy_hse06_eV": [5.88, 5.9], "electron_affinity_hse06_eV": [2.37, 2.39], "mean_tensile_surface_stress_averaged_over_directions_N_per_m": 1.1, "outer_atoms_move_out_from_slab_middle_A": [{"S": 0.06, "Mg": -0.21}, {"Mg": -0.03, "Se": 0.33}]}, "ground_state": {"method": "r²SCAN", "program": "dft", "energy_above_hull_meV_per_atom": 13, "magnetic_order": "none"}, "notes_on_the_results": {"notes": ["Another cut of this face gives 0.54 J/m²."]}, "run_times": {"this_property": ["The learned potential PET-OMat, first guess at the structure, which DFT may not use (10 atoms): 8 s on 4 vCPUs (Intel Xeon).", "The learned potential PET-OMat, screening and relaxations of candidate slabs, 3 runs (at most 128 atoms): from 31 s (1 face) to 3.1 min (14 faces) on 16 vCPUs, summing to 4.6 min.", "r²SCAN single point, 11 runs: from 5 s (10 atoms, 36 k-points, cell with vacuum) to 41 s (40 atoms, 8 k-points, cell with vacuum) on 4 vCPUs, summing to 3.0 min.", "r²SCAN single point, 7 runs (cell with vacuum): from 23 s (60 atoms, 8 k-points) to 53 s (120 atoms, 4 k-points) on 16 vCPUs (AMD EPYC), summing to 4.1 min.", "r²SCAN relaxation in a fixed cell, 2 runs (25 k-points, cell with vacuum): 10 s (10 atoms, 3 steps) and 20 s (20 atoms, 2 steps) on 4 vCPUs (AMD EPYC).", "r²SCAN relaxation in a fixed cell, 6 runs (cell with vacuum): from 27 s (40 atoms, 8 k-points, 4 steps) to 78 s (120 atoms, 4 k-points, 4 steps) on 16 vCPUs (AMD EPYC), summing to 4.8 min.", "r²SCAN single point with band energies, 4 runs (cell with vacuum): from 12 s (20 atoms, 36 k-points, bands at 23 k-points) to 2.3 min (120 atoms, 4 k-points, bands at 13 k-points) on 16 vCPUs (AMD EPYC), summing to 4.8 min.", "r²SCAN single point with band energies, 2 runs (10 atoms, bands at 1 k-point): 7 s (25 k-points) and 7 s (49 k-points) on 4 vCPUs (AMD EPYC).", "HSE06 single point with band energies (10 atoms, 25 k-points, bands at 4 k-points): 13 s on 16 vCPUs (AMD EPYC).", "HSE06 single point, 3 runs (cell with vacuum): from 22 s (10 atoms, 16 k-points) to 3.4 min (40 atoms, 3 k-points) on 16 vCPUs (AMD EPYC), summing to 6.6 min.", "HSE06 single point (80 atoms, 3 k-points, cell with vacuum): 66 min on 32 vCPUs (AMD EPYC).", "Together these used 42 vCPU-hours.", "These runs were for 4 cuts of its faces together."]}}